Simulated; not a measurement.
{"property": "adsorption energy", "adsorbate": "tBuOH", "adsorbate_name": "tert-butanol", "adsorbate_formula": "C4H10O", "surface": "α-cristobalite SiO₂(101) with 4.9 single silanols per nm²", "series": ["Adsorption of water and the alcohols, ROH, on α-cristobalite SiO₂(101) with 4.9 single silanols per nm², changing the group R", "Adsorption of tBuOH on hydroxylated crystalline oxides, changing the oxide", "Adsorption of tBuOH on hydroxylated SiO₂, changing its form and face", "Adsorption of tBuOH on the metals, nitrides and oxides that meet in selective deposition, changing the surface"], "definition": "The energy of the slab with one adsorbate, less those of the relaxed clean slab and the free adsorbate, so that a negative one means binding. It has no zero-point, thermal or spin–orbit term.", "method": "Plane-wave PAW DFT, with a dipole correction and Gaussian smearing of 0.01 eV, extrapolated to none. r²SCAN+rVV10 relaxed the slabs at a cutoff of 570 eV with the Γ point. rev-vdW-DF2, RPBE-D3, HSE06-D3 and ωB97M-V are self-consistent single points on those structures, at 510 eV (570 for ωB97M-V). D3 is the dftd3 library's, with zero damping for RPBE and Becke–Johnson damping for HSE06. The free adsorbate is in a box, at Γ, relaxed from a conformer that the learned potential OrbMol chose. The DFT code's cutoffs are the middle of a smooth edge, and its single points have its search for lower electronic states. The slab's runs have no spin, and that with the adsorbate was tested for a magnetic state.", "slab": "The slab was cut from the bulk crystal, with two sheets of tetrahedra. Its lowest layers are held at the bulk's places, and their cut bonds are capped with H. Its top was annealed with the learned potential PET-MAD-S 1.6, and r²SCAN+rVV10 then chose among several forms. Its cell has 64 O, 32 Si and 16 H, and one adsorbate on one side, which is 0.61 per nm².", "search": "The learned potential PET-MAD with D3 and another learned potential proposed poses from 240 starts and 48 further moves. DFT took a few steps in 10 trials, and went on to relax 5. The search was for the whole molecule, and didn't look for its reactions, whose products may lie much lower. Starts were put in contact, so a barrier may lie between the gas and a structure here.", "known_errors": "Against 14 measured energies of small molecules on hydroxylated silica, r²SCAN+rVV10 failed our check. It missed them by 0.51 eV on average (95% of their mean), mostly binding too strongly, and changes between like cases by 0.30 eV (326%). The other methods' errors in the energies were 83% in rev-vdW-DF2, 78% in RPBE-D3, 101% in HSE06-D3 and 93% in ωB97M-V. All but one of those cases set a powder against the best site of a small patch of glass, which has deep hollows and strained Si. They leave out additions across a Si–O bond, by a rule made after the first results. On quartz, the one crystal, r²SCAN+rVV10's error was 5%. In 76 adsorptions of molecules on silicon and, less often, its oxide and nitride, mostly weak ones, the mean differences from our values corrected to CCSD(T) were 8% (0.05 eV) for r²SCAN+rVV10, 10% for rev-vdW-DF2, 12% for ωB97M-V, 15% for RPBE-D3 and 17% for HSE06-D3. In 70 random cases, two searches that were at least as thorough as this one differed by over 0.05 eV in five (by up to 1.2 eV, or about 50%), and in a sixth only one of them found a minimum with the molecule whole. So a lower structure is missed in a few per cent or more. In 25 cases, 1.3 to 2 times the area moved the energy by 0.02 eV on average (1%), and 0.19 at most. In 27 cases on nine crystalline faces, a slab half as thick again moved it by 0.01 eV on average (1%) and 0.08 at most, but on rutile TiO₂(110) the thickness moved it by up to 0.3 eV (12%).", "adsorption_energy_eV": {"r²SCAN+rVV10": -0.97, "rev-vdW-DF2": -0.91, "RPBE-D3": -0.82, "HSE06-D3": -0.97, "ωB97M-V": -0.92}, "agreement": "The 5 functionals agree on the sign. They span 0.15 eV, or 15% of r²SCAN+rVV10's value.", "log10_of_the_desorption_rate_per_s": {"about": "Only an estimate, which takes the binding energy for the barrier. Its prefactor of 1e16 per second is assumed, and could be off by two or three powers of ten. Each 0.1 eV of error in the energy is about another, and r²SCAN+rVV10 mostly binds too strongly, so the true rate is probably higher, and may lie outside the range. A reaction may come first.", "150 °C": {"r²SCAN+rVV10": 4, "range_over_the_functionals": [4, 6]}, "300 °C": {"r²SCAN+rVV10": 7, "range_over_the_functionals": [7, 9]}}, "in_r²SCAN+rVV10": {"geometry": {"about": "A bond here is a distance within 0.4 Å of the sum of two covalent radii, or 0.3 Å with H.", "binding": "No atom of it is within bonding distance of the surface. It donates 1 hydrogen bond and accepts 2 hydrogen bonds.", "hydrogen_bonds_ang": [{"surface O–H···O": 1.74}, {"surface O–H···O": 1.76}, {"adsorbate O–H···O": 1.85}], "height_of_its_lowest_O_over_the_outermost_O_ang": 0.94, "its_most_changed_bonds_free_and_adsorbed_ang": {"C–O": [[1.438, 1.46]], "O–H": [[0.962, 0.977]]}, "largest_move_in_the_slab_but_for_H_ang": {"O": 0.48}, "shortest_distance_to_its_periodic_images_ang": 9.17}, "parts_of_the_energy_eV": {"straining_the_slab": 0.29, "straining_the_adsorbate": 0.02, "joining_the_two_in_those_shapes": -1.28}, "rVV10's_term_within_the_whole_eV": -0.21, "bader_charges_e": {"net_on_the_adsorbate's_atoms": 0.05, "at_its_closest_bonds_before_and_after": {"surface H (which had bonds to 1 O)": [0.62, 0.65], "adsorbate O (which had bonds to 1 C and 1 H)": [-1.11, -1.18], "adsorbate H (which had bonds to 1 O)": [0.55, 0.62], "surface O (which had bonds to 1 H and 1 Si)": [-1.46, -1.45]}}, "dipole_of_the_free_adsorbate_debye": 1.57, "shift_of_the_vacuum_level_on_adsorption_eV": -0.43, "other_relaxed_structures": [{"binding": "No atom of it is within bonding distance of the surface. It accepts 1 hydrogen bond.", "energy_from_the_same_zero_eV": -0.75}], "structure": {"about": "In Å, from the slab's nearest atom, with z along the outward normal.", "cell_ang": [[12.857, 0.0, 0.0], [-2.052, 12.692, 0.0], [0.0, 0.0, 29.0]], "adsorbate": ["C 0.23 -0.28 2.79", "C 0.92 -1.43 2.08", "C -0.02 -2.62 1.89", "C 2.20 -1.84 2.79", "O 1.27 -0.92 0.76", "H -0.05 -0.57 3.80", "H -0.68 0.02 2.26", "H 0.90 0.58 2.85", "H -0.91 -2.31 1.34", "H 0.48 -3.41 1.33", "H -0.33 -3.02 2.86", "H 2.69 -2.65 2.26", "H 2.89 -0.99 2.86", "H 1.98 -2.18 3.80", "H 1.75 -1.61 0.28"], "nearest_atoms_of_the_slab": ["H 0.00 0.00 0.00", "H 2.35 0.39 0.28", "O 3.03 -2.69 -0.51", "H 3.92 -2.47 -0.21", "O -0.63 0.51 -0.56", "O 3.03 1.00 -0.05", "O 0.04 -1.51 -2.12", "Si 2.92 -3.30 -2.03", "O -1.13 -3.86 -1.56", "O 1.38 -3.70 -2.30", "Si -0.80 -0.14 -2.03", "Si -0.09 -3.07 -2.52", "O 3.46 -2.21 -3.09", "Si 3.07 1.57 -1.55", "H -0.62 3.09 -0.06", "O 3.26 0.41 -2.69"]}}, "orbital_levels_from_the_vacuum_eV": {"about": "A thin slab's edges differ from a thick crystal's, and may be those of either face. An empty level within 1.2 eV of the vacuum is left out.", "r²SCAN+rVV10": {"clean_slab_over_the_whole_zone": {"highest_filled": -8.31, "lowest_empty": -1.59}, "free_adsorbate": {"highest_filled": -6.47}, "with_the_adsorbate_on_the_mesh": {"highest_filled": -7.37, "shares_of_those_on_the_adsorbate": [0.88]}}, "HSE06": {"clean_slab_over_the_whole_zone": {"highest_filled": -9.17, "lowest_empty": -1.4}, "free_adsorbate": {"highest_filled": -7.39}, "with_the_adsorbate_on_the_mesh": {"highest_filled": -8.22, "shares_of_those_on_the_adsorbate": [0.89]}}}, "runs_below": "They are those on the slab with its adsorbate, and any that ran out of memory. The references' had like inputs, and are left out with their warnings. The first steps were stopped after six on purpose, which the DFT code can call a failure.", "run_times": ["relaxations with a learned potential, and not DFT (127 atoms): 36 s on one shared H100.", "search for poses with the learned potential PET-MAD-S 1.6.0 and D3 (127 atoms): 1,795 s on 16 vCPUs (AMD EPYC).", "r²SCAN+rVV10 first steps from several poses in the DFT code, 3 runs (127 atoms): 166 to 455 s each on 8 vCPUs (AMD EPYC).", "r²SCAN+rVV10 relaxation, 5 runs (127 atoms): 28 to 357 s each on 8 vCPUs (AMD EPYC).", "r²SCAN+rVV10 single point, 3 runs (127 atoms): 114 to 230 s each on 8 vCPUs (AMD EPYC, Intel Xeon).", "rev-vdW-DF2 and RPBE single points (127 atoms): 47 s on 8 vCPUs (AMD EPYC).", "HSE06 single point (127 atoms): 14 s on one H200.", "ωB97M-V single point (127 atoms): 25 s on one H200."]}